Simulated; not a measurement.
{"fragment": "RhCl3", "formula": "RhCl3", "covered_by": "NH*, 8 in the cell, or 7.9 a nm²", "face": "Rh(111)", "about": "Part of a network of reactions for the thermal atomic layer deposition of Rh on itself. The slab was cut from the crystal at rev-vdW-DF2's lattice (a = 3.811 Å), and is 6.6 Å thick, with its lowest 50% of atoms held. In rev-vdW-DF2's tests of this slab with Cl, CO and an adatom, a finer k-mesh than the energies' moved an energy of adsorption by up to 0.01 eV (0.6%), a wider cell (where the site was the same) by 0.04 eV (2.1%), and more held layers by 0.06 eV (3.0%), where the percentages are of those energies' mean size. The clean slab has no moment in rev-vdW-DF2, but r²SCAN+rVV10 has a magnetic state that is 3 meV an atom lower, which isn't used.", "method": "Plane-wave PAW DFT in our DFT code. rev-vdW-DF2 made the structures and vibrations, from starts that learned potentials proposed, and r²SCAN+rVV10, optB88-vdW and RPBE are single points on those structures. optB88-vdW is close kin to rev-vdW-DF2, so their agreement shows little. RPBE has no dispersion, so it binds large fragments too weakly, to the slab and to each other. A star marks what is adsorbed. Energies are electronic, with no zero-point energy unless they say so. PET-MAD ran with D3 dispersion. The slab is Rh64, with its lowest 32 atoms held, in a cell of 1.01 nm² by 25 Å, with a dipole correction. Its k-mesh is 2×2 shifted for structures and 3×3 shifted for energies, which are extrapolated from a Gaussian smearing of 0.2 eV. Each energy had a search for lower electronic states. rev-vdW-DF2's also tested for a magnet, and the other methods have spin only where it found one. In a bond or a structure the slab's atoms are marked (s) and the layer's (l), and z is from the slab's highest atom under the layer alone. Atoms count as bonded within 1.22 times the sum of their covalent radii plus 0.1 Å, and hollows of different stacking aren't told apart. Wavenumbers are with the slab held still, so by the reduced mass the stretch of a bond to one of its atoms is too low, by up to about half where that atom is much the lighter. The layer is held still too, so the stretch of a heavy atom's bond to one of its light atoms can be several times too low. The layer's copies are spectators, and whatever the equation names is added to them. Every structure has that same count, which stay whole on the slab but are arranged anew, and its energy is taken against the layer alone, as its own search arranged it, which needn't be the lowest way. What is added can squeeze the spectators into the rest of a small cell, which can cost more than on a wide face at this coverage. Only a metal atom that is added, bare or in a complex, may bond to spectators, and not if one of its ligands is their like. Any other bond to one counts as another species, and so as another step. Whether such a layer would form, or last at a process's temperature, isn't tested here.", "the_layer_alone_in_rev-vdW-DF2": {"copies_by_their_bonds": {"N to 3 Rh": 8}}, "known_errors": ["Against 9 binding energies of H, O and small molecules on Ru, Rh and Ir, derived from measurements, the mean absolute error was 0.33 eV (29% of the mean size) in rev-vdW-DF2, 0.49 (43%) in r²SCAN+rVV10, 0.33 (29%) in optB88-vdW and 0.29 (25%) in RPBE. In rev-vdW-DF2, all of them were too strong. RPBE's error is mostly that of NH₃ and two alkanes, which it binds too weakly or not at all. In rev-vdW-DF2, 7 differences between them of over 0.2 eV (0.61 on average) were 25% off, and 100% had the right sign. So rev-vdW-DF2 missed our pass mark (0.2 eV and 25%, with differences under 50% off and 85% right in sign). Trends between faces are barely tested. No measured case had a halogen, a precursor or a large ligand, or was on Mo or a compound.", "In all 26 whole reactions that were checked against tabulated enthalpies (of metal halides, carbonyls and RuO₄), all four methods put the way from the gaseous precursor to the film too far uphill, by a mean 1.6 to 1.9 eV a molecule (47% to 57% of the mean size). Their spread doesn't show this error, and how it's shared among the steps is unknown.", "That check is of clean faces. Among spectators only two values were checked, water's binding among O on Ru and CO's barrier to burning among O on Rh (with 0.44 of a layer, against the measured 0.5), and the mean absolute error was 0.18 eV (20% of the mean size) in rev-vdW-DF2, 0.33 (37%) in r²SCAN+rVV10, 0.18 (21%) in optB88-vdW and 0.27 (30%) in RPBE. These are too few for a pass.", "A lower arrangement may exist. A fragment that is no step's reactant has seldom had such a start.", "Of 161 random states and tops on covered faces, a search twice as long from another seed found one lower by over 0.1 eV for 29 (18%), by 1.12 eV at most, and only a higher one for 25. It found one for 1 of the 2 that had none.", "In 14 random cases with no spin in the narrower cells, VASP's r²SCAN+rVV10 gave the saddles' heights over their two ends within 0.008 eV of this program's on average (1.0% of their mean size), and 0.04 eV at worst."], "search": "The learned potential PET-MAD relaxed 56 starts, and then 32 changes to the lowest. The starts brought the free molecule down onto the layer or into a hole in it, or took its poses from the clean face, so a lower form may lie behind a barrier. Some were set aside, as it broke up (5 starts). Another learned potential relaxed the lowest again. DFT relaxed 6 of the proposed structures.", "reaction": "RhCl3(g) → RhCl3*", "its_energy_eV": {"covered": {"rev-vdW-DF2": -3.81, "r²SCAN+rVV10": -4.04, "optB88-vdW": -3.85, "RPBE": -1.98, "range": "2.06 eV, 60% of their mean size (0.23 eV without RPBE)", "signs": "agree"}, "clean": {"rev-vdW-DF2": -4.92, "r²SCAN+rVV10": -5.32, "optB88-vdW": -4.88, "RPBE": -3.1}}, "rise_from_the_clean_face_eV": {"rev-vdW-DF2": 1.12, "r²SCAN+rVV10": 1.28, "optB88-vdW": 1.03, "RPBE": 1.12, "range": "0.25 eV, 22% of their mean size (0.25 eV without RPBE)", "signs": "agree"}, "entrance": "PET-MAD pressed the molecule through the layer onto the slab and lifted it off in several ways, and DFT relaxed only the highest point of the lowest one or two, with the height of its centre held and springs that keep its bonds from stretching far, which can raise it. A point whose layer then moved by over 0.8 Å is passed over, so the easiest way in may be lower. It lay 4.2 Å from the slab, and at -1.95 eV against the free molecule in rev-vdW-DF2. So no clear barrier over the gas was seen, but the potential may hide one further in.", "in_rev-vdW-DF2": {"bonded": "Rh to 2 Rh; Cl to 1 Rh; Rh to a spectator's N", "bonded_on_the_clean_face": "Rh to 3 Rh; Cl to 1 Rh (×3)", "bonds_to_the_slab_Å": {"Rh1–Rh(s)": [2.65, 3.12], "Cl3–Rh(s)": [2.48]}, "own_bonds_Å": {"Rh1–Cl2": 2.37, "Rh1–Cl3": 2.31, "Rh1–Cl4": 2.38}, "bader_charge_e": -0.76, "bader_charges_e": {"Rh1": 0.69, "Cl2": -0.52, "Cl3": -0.38, "Cl4": -0.55}, "work_function_eV": {"the_layer_alone": 2.96, "with_it": 5.3}, "wavenumbers_cm-1": "54 96 101 114 129 132 158 171 189 257 279 302", "to_the_nearest_spectators_Å": ["Rh1–N(l) 1.95", "Cl2–H(l) 2.22", "Cl4–H(l) 2.31"], "structure_Å": "Rh1 0.00 0.00 2.29; Cl2 0.19 -2.07 3.42; Cl3 0.56 2.24 2.34; Cl4 -2.03 0.43 3.46; Rh(s) -0.18 0.79 -0.23; Rh(s) 1.21 -1.45 -0.18; Rh(s) 1.10 3.10 0.09; N(l) 1.71 -0.43 1.45; H(l) -1.39 -2.92 2.11; H(l) -2.60 2.23 2.13"}, "doubts": ["Some of these results are doubtful; see the notes after them."], "notes_on_the_results": {"doubts": ["In rev-vdW-DF2 2 of 5 starts of RhCl3* on the clean face didn't stay as they were. The lowest of those became RhCl2* + Cl*, 0.22 eV below the given state, which may be short-lived.", "On PET-MAD 87 of 112 starts of RhCl3* on the clean face broke up, so it may split as it lands. Its state is only the lowest that stayed whole."]}, "run_times": ["a search for a fragment's layers with the learned potential PET-MAD (104 atoms): 1,187 s on 16 vCPUs (AMD EPYC).", "anneals by molecular dynamics, and relaxations with a learned potential, and not DFT (80 atoms): 91 s on one shared H100.", "relaxations with a learned potential, and not DFT, 2 runs (80 to 84 atoms): 1 s each on one shared H100.", "rev-vdW-DF2 relaxation of a slab in our DFT code, 11 runs (80 to 84 atoms): 41 to 337 s each on 16 vCPUs (AMD EPYC, Intel Xeon).", "rev-vdW-DF2 single point on a slab in our DFT code, with a search for lower electronic states, 7 runs (80 to 84 atoms): 19 to 1,428 s each on 16 vCPUs (AMD EPYC, Intel Xeon).", "a search for a fragment's poses with the learned potential PET-MAD (68 atoms): 788 s on 16 vCPUs (AMD EPYC).", "a search for a fragment's poses among spectators with the learned potential PET-MAD (84 atoms): 782 s on 16 vCPUs (Intel Xeon).", "r²SCAN+rVV10 single point on a slab in our DFT code, with a search for lower electronic states, 3 runs (80 to 84 atoms): 142 to 248 s each on 16 vCPUs (AMD EPYC, Intel Xeon).", "optB88-vdW single point on a slab in our DFT code, with a search for lower electronic states, 3 runs (80 to 84 atoms): 44 to 396 s each on 16 vCPUs (AMD EPYC, Intel Xeon).", "RPBE single point on a slab in our DFT code, with a search for lower electronic states, 3 runs (80 to 84 atoms): 35 to 243 s each on 16 vCPUs (AMD EPYC).", "rev-vdW-DF2 force constants of an adsorbate by finite differences in our DFT code (84 atoms): 318 s on 16 vCPUs (AMD EPYC).", "rev-vdW-DF2 relaxation with a molecule's height held in our DFT code, with the learned potential PET-MAD choosing the steps, 2 runs (84 atoms): 259 to 468 s each on 16 vCPUs (Intel Xeon)."]}